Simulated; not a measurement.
{"formula": "CaZnSb2", "space_group": "I4/mmm", "property": "electric field gradients and quadrupole couplings", "method": {"name": "r²SCAN+rVV10", "program": "dft", "known_error": "In our tests on 74 crystals, 83 quadrupole couplings of various elements lay typically 10% from the measured ones, and within 25% four times in five, though small ones can be far off."}, "notes": ["The gradients are for atoms at rest. Vzz is the tensor's principal value of largest size. A coupling is the size of eQVzz/h, for the isotope's tabulated quadrupole moment Q (Stone, IAEA, INDC(NDS)-0833, 2021). A site's number counts its element's sites in the structure's order.", "Spin–orbit coupling is left out, which can move the gradients at and beside Sb. In our tests it moved some heavy elements' by next to nothing, and Bi's in Bi₂Se₃ by over half."], "caution": "Some of these results are doubtful; see the notes after them.", "values": {"sites": {"Ca": {"Vzz_1e21_V_per_m2": 0.55, "asymmetry": 0.0, "isotope": "43Ca", "quadrupole_coupling_size_MHz": 0.546, "highest_NQR_line_MHz": 0.117}, "Zn": {"Vzz_1e21_V_per_m2": -1.28, "asymmetry": 0.0, "isotope": "67Zn", "quadrupole_coupling_size_MHz": 3.77, "highest_NQR_line_MHz": 1.13}, "Sb1": {"Vzz_1e21_V_per_m2": -43.3, "asymmetry": 0.19, "Vzz_axis": "along c", "isotope": "121Sb", "quadrupole_coupling_size_MHz": 569, "highest_NQR_line_MHz": 169}, "Sb2": {"Vzz_1e21_V_per_m2": 2.71, "asymmetry": 0.0, "Vzz_axis": "along c", "isotope": "121Sb", "quadrupole_coupling_size_MHz": 35.6, "highest_NQR_line_MHz": 10.7}}}, "structure": {"cell": {"a": 4.295, "c": 21.971}, "sites": [["Ca", "4e", 0, 0, 0.1137], ["Zn", "4d", 0, 0.5, 0.25], ["Sb", "4c", 0, 0.5, 0], ["Sb", "4e", 0, 0, 0.328]], "relaxed_in": "r²SCAN+rVV10", "starting_structure": "a calculated one, made by putting other elements into a structure from the Materials Project or the Crystallography Open Database and relaxing it with the learned potential PET-OMat"}, "ground_state": {"method": "r²SCAN+rVV10", "program": "dft", "energy_above_hull_meV_per_atom": 22, "magnetic_order": "none"}, "notes_on_the_results": {"notes": ["By Löwdin's projections, Sb1's p orbital along the axis of Vzz holds 1.52 electrons, and the two across it 1.00 each on average; Sb2's p orbital along the axis of Vzz holds 1.45 electrons, and the two across it 1.46 each on average. These counts move charge from anions to cations, so they compare only between sites with like neighbours, and to about 0.03 electron. In our tests such counts followed large changes of a gradient, but not always those of about 10%.", "At Ca and Zn, a coarser mesh of k-points may change the gradient by up to a quarter, or by 0.04 × 10²¹ V/m² where it is small."]}, "run_times": {"this_property": ["r²SCAN+rVV10 single point with electric field gradients, 2 runs (8 atoms): 9 s (1,125 k-points) and 15 s (2,048 k-points) on 16 vCPUs (AMD EPYC).", "r²SCAN+rVV10 single point (8 atoms, 512 k-points): 28 s on 4 vCPUs (AMD EPYC).", "Together these used 8.3 vCPU-minutes."]}}